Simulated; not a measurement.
{"formula": "Sc6RhTe2", "space_group": "P-62m", "property": "electric field gradients and quadrupole couplings", "method": {"name": "r²SCAN", "program": "dft", "known_error": "In our tests on 74 crystals, none a known magnet or with a U, 83 quadrupole couplings lay typically 10% from the measured ones, but small ones can be far off, and in four salts with nearly degenerate d orbitals Fe's Mössbauer splittings were mostly 1.6 to 3 times too large."}, "notes": ["The gradients are for atoms at rest. Vzz is the tensor's principal value of largest size. A coupling is the size of eQVzz/h, for the isotope's tabulated quadrupole moment Q (Stone, IAEA, INDC(NDS)-0833, 2021). A site's number counts its element's sites in the structure's order.", "Spin–orbit coupling is left out, which can move the gradients at and beside Te. In our tests it moved some heavy elements' by next to nothing, and Bi's in Bi₂Se₃ by over half.", "The gradients are those of the magnetic state, whose order, uneven filling of the orbitals or slight distortion can give a site a gradient or an asymmetry that the structure's symmetry forbids. Where it makes a site's atoms differ, the largest is given. An NQR line leaves out the hyperfine field of that order, which would split it."], "caution": "Some of these results are doubtful; see the notes after them.", "structure": {"cell": {"a": 7.771, "c": 3.795}, "sites": [["Sc", "3f", 0.3913, 0, 0], ["Sc", "3g", 0.7592, 0, 0.5], ["Rh", "1a", 0, 0, 0], ["Te", "2d", "1/3", "2/3", 0.5]], "relaxed_in": "r²SCAN", "starting_structure": "a measured one from the Crystallography Open Database"}, "values": {"sites": {"Sc1": {"Vzz_1e21_V_per_m2": -2.76, "asymmetry": 0.58, "Vzz_axis": "at right angles to c (towards a neighbouring Rh)", "isotope": "45Sc", "quadrupole_coupling_size_MHz": 14.7, "highest_NQR_line_MHz": 3.03}, "Sc2": {"Vzz_1e21_V_per_m2": -2.28, "asymmetry": 0.67, "Vzz_axis": "along c", "isotope": "45Sc", "quadrupole_coupling_size_MHz": 12.1, "highest_NQR_line_MHz": 2.48}, "Rh": {"Vzz_1e21_V_per_m2": 13.1, "asymmetry": 0.0}, "Te": {"Vzz_1e21_V_per_m2": -8.89, "asymmetry": 0.0}}}, "ground_state": {"method": "r²SCAN", "program": "dft", "energy_above_hull_meV_per_atom": 0, "magnetic_order": "ferromagnetic", "kind_of_order_is_decided_in_this_method": false}, "notes_on_the_results": {"notes": ["At Rh and Te, a coarser mesh of k-points may change the gradient by up to a quarter, or by 0.04 × 10²¹ V/m² where it is small.", "The remaining notes are on the crystal's structure and ground state.", "The magnetic order is undecided, since the lowest states are too close to rank with confidence. DFT often gives a metal weak moments that the real one lacks, so this one's may not be real."]}, "run_times": {"this_property": ["r²SCAN single point with electric field gradients, 2 runs (9 atoms, spin-polarised): 38 s (1,088 k-points) and 46 s (2,662 k-points) on 16 vCPUs (AMD EPYC)."]}}